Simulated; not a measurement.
{"material": "monolayer PbI₂ on HfTe₂", "family": "contacts to monolayer semiconductors", "design": {"channel": "PbI2", "contact": "HfTe2", "face": null}, "system": "monolayer PbI₂ on HfTe₂", "channel": "PbI₂", "contact": "HfTe₂", "contact_structure": "1T", "contact_face": "(0001)", "method": "One unstrained sheet on a slab of the contact, relaxed in r²SCAN+rVV10 by our DFT code, with 0.1 eV of Gaussian smearing, from a structure that the learned potential PET-MAD had chosen and relaxed. The Fermi level and the electrostatic potential are from r²SCAN+rVV10 single points in our DFT code. The work of separation is from r²SCAN+rVV10 single points on the whole and its two parts, in our DFT code. The free sheet's HSE06 band edges, from our DFT code, with spin–orbit shifts from HSE06 runs with and without the coupling in our DFT code, are placed by the electrostatic potential at the sheet's innermost atoms. The values are the cells' weighted mean. The check against measurements used spin–orbit shifts from r²SCAN+rVV10 in VASP, and wasn't repeated with the shifts that are used here.", "check_against_measurements": {"summary": "Against published spectra of 18 monolayers on clean conductors (such as those of Bruix et al.), hole barriers were 0.20 eV off (root mean square, and 0.64 at worst), and the change from one channel to another 0.13 eV off, while three monolayer transistors' electron barriers (Xing et al. and Liu et al.) were 0.16 to 0.63 eV under the calculated ones. The change from one contact to another is much less sure: in those spectra it was 0.23 eV off, no better than predicting no change (0.20), and in devices, mostly of thicker flakes that were calculated as one sheet, it was 0.34 eV off against 0.42, a gain that rests on one laboratory's series, with only 5 of 14 large calculated changes measured at half their size or more. One more measured contact gave no result, as its relaxation didn't settle. A later comparison, with one spectrum each of MoSSe, WSSe, PtTe₂, phosphorene, arsenene and PbI₂ (such as that of Sakano et al.), was worse: their hole barriers were 0.38 eV off (0.73 for phosphorene), and a change of channel 0.41 eV, against 0.73 for predicting none. Beyond those, only the dichalcogenides of Mo and W, PtSe₂, InSe and GaSe were compared. The other properties, the metallic compounds and most of the other contacts weren't.", "properties": {"electron barrier": {"bar": "missed, with an error of 0.23 eV in a change of contact in spectra, against 0.20 for predicting no change, though it met the bar in devices and, over all the spectra, for a change of channel", "least_change_taken_as_resolved": "0.45 eV"}, "hole barrier": {"bar": "missed, with an error of 0.23 eV in a change of contact in spectra, against 0.20 for predicting no change, though it met the bar in devices and, over all the spectra, for a change of channel", "least_change_taken_as_resolved": "0.45 eV"}}, "failed": {"a barrier's change between two contacts, against spectra": "an error in a change of 0.23 eV, against a bar of 0.40 and 0.20 for predicting no change, though it beat that against devices"}}, "limits": "This is an ideal, clean and static contact to an undoped sheet, unlike a metal that is evaporated straight onto one. The free sheet's edges are moved rigidly, which leaves out the contact's screening of the gap and the mixing of their states. Barriers read from transistors can be far lower. Only pure Fe, Co and Ni have spin, and no charge density wave is looked for, though a contact's free top layer can relax into one. The sheet can shift one thin slab's work function by up to about 0.3 eV.", "definitions": "The electron barrier is the sheet's conduction edge less the Fermi level, and the hole barrier the Fermi level less its valence edge. The spacing is between the two facing planes of atoms. The work of separation parts the two without letting either relax.", "free_sheet": {"structure": "1T", "lattice_A": [4.556, 4.556], "ionisation_energy_eV": 6.732, "electron_affinity_eV": 4.278}, "values": {"electron_barrier_eV": 0.533, "hole_barrier_eV": 1.921, "work_function_of_slab_underside_eV": 4.878, "vacuum_level_change_on_adding_sheet_eV": -0.072, "rigid_work_of_separation_J_per_m2": 0.18, "spacing_between_outer_planes_A": 3.714}, "cells": [{"contact_thickness": "2 layers", "contact_strains": [-0.0076, -0.0076], "area_A2": 53.92, "weight": 0.582, "values": {"electron_barrier_eV": 0.512, "hole_barrier_eV": 1.942, "work_function_of_slab_underside_eV": 4.859, "vacuum_level_change_on_adding_sheet_eV": -0.074, "rigid_work_of_separation_J_per_m2": 0.181, "spacing_between_outer_planes_A": 3.716}, "largest_force_eV_per_A": 0.005, "structure_from_learned_potential": {"cell_A": [[0.0, 7.891, 0.0], [-6.834, -3.945, 0.0], [0.0, 0.0, 31.979]], "symbols": ["I", "Pb", "I", "I", "Pb", "I", "I", "Pb", "I", "Te", "Te", "Te", "Te", "Hf", "Hf", "Hf", "Hf", "Te", "Te", "Te", "Te", "Te", "Te", "Te", "Te", "Hf", "Hf", "Hf", "Hf", "Te", "Te", "Te", "Te"], "positions_A": [[-4.605, 6.519, 24.979], [-4.572, 9.15, 23.084], [-2.307, 7.823, 21.163], [-0.032, 6.484, 24.979], [-0.035, 9.117, 23.094], [2.242, 7.825, 21.167], [-2.3, 10.463, 24.979], [-2.333, 13.095, 23.088], [-0.037, 11.762, 21.269], [0.007, 3.933, 17.466], [-3.411, 1.959, 17.501], [0.005, -0.013, 17.5], [-3.41, -1.987, 17.5], [-1.136, 1.946, 15.732], [-4.542, -0.022, 15.732], [-1.135, 5.902, 15.731], [-4.549, 3.923, 15.736], [-5.69, -1.99, 13.971], [-2.274, -0.015, 13.96], [-5.689, 1.959, 13.97], [-2.276, 3.93, 13.97], [0.0, 3.945, 10.524], [-3.417, 1.973, 10.524], [0.0, 0.0, 10.524], [-3.417, -1.973, 10.524], [-1.139, 1.973, 8.764], [-4.556, 0.0, 8.764], [-1.139, 5.918, 8.764], [-4.556, 3.945, 8.764], [-5.695, -1.973, 7.0], [-2.278, 0.0, 7.0], [-5.695, 1.973, 7.0], [-2.278, 3.945, 7.0]]}, "structure_after_dft": {"cell_A": [[0.0, 7.891, 0.0], [-6.834, -3.945, 0.0], [0.0, 0.0, 31.979]], "symbols": ["I", "Pb", "I", "I", "Pb", "I", "I", "Pb", "I", "Te", "Te", "Te", "Te", "Hf", "Hf", "Hf", "Hf", "Te", "Te", "Te", "Te", "Te", "Te", "Te", "Te", "Hf", "Hf", "Hf", "Hf", "Te", "Te", "Te", "Te"], "positions_A": [[-4.601, 6.516, 24.921], [-4.575, 9.145, 23.031], [-2.309, 7.823, 21.117], [-0.032, 6.49, 24.922], [-0.036, 9.118, 23.038], [2.242, 7.826, 21.123], [-2.306, 10.459, 24.92], [-2.329, 13.092, 23.035], [-0.039, 11.761, 21.204], [0.003, 3.941, 17.4], [-3.412, 1.965, 17.442], [-0.0, -0.006, 17.442], [-3.414, -1.978, 17.442], [-1.14, 1.963, 15.668], [-4.548, -0.007, 15.668], [-1.138, 5.917, 15.668], [-4.553, 3.939, 15.677], [-5.69, -1.982, 13.915], [-2.275, -0.005, 13.906], [-5.691, 1.97, 13.915], [-2.28, 3.939, 13.915], [0.0, 3.945, 10.621], [-3.417, 1.973, 10.621], [0.0, 0.0, 10.621], [-3.417, -1.973, 10.621], [-1.139, 1.973, 8.865], [-4.556, 0.0, 8.865], [-1.139, 5.918, 8.865], [-4.556, 3.945, 8.865], [-5.695, -1.973, 7.102], [-2.278, 0.0, 7.102], [-5.695, 1.973, 7.102], [-2.278, 3.945, 7.102]]}}, {"contact_thickness": "2 layers", "contact_strains": [0.0106, 0.0106], "area_A2": 125.82, "weight": 0.418, "values": {"electron_barrier_eV": 0.562, "hole_barrier_eV": 1.892, "work_function_of_slab_underside_eV": 4.905, "vacuum_level_change_on_adding_sheet_eV": -0.07, "rigid_work_of_separation_J_per_m2": 0.178, "spacing_between_outer_planes_A": 3.711}, "largest_force_eV_per_A": 0.005, "structure_from_learned_potential": {"cell_A": [[-2.278, 11.836, 0.0], [-9.111, -7.891, 0.0], [0.0, 0.0, 31.833]], "symbols": ["I", "Pb", "I", "I", "Pb", "I", "I", "Pb", "I", "I", "Pb", "I", "I", "Pb", "I", "I", "Pb", "I", "I", "Pb", "I", "Te", "Te", "Te", "Te", "Te", "Te", "Te", "Te", "Te", "Hf", "Hf", "Hf", "Hf", "Hf", "Hf", "Hf", "Hf", "Hf", "Te", "Te", "Te", "Te", "Te", "Te", "Te", "Te", "Te", "Te", "Te", "Te", "Te", "Te", "Te", "Te", "Te", "Te", "Hf", "Hf", "Hf", "Hf", "Hf", "Hf", "Hf", "Hf", "Hf", "Te", "Te", "Te", "Te", "Te", "Te", "Te", "Te", "Te"], "positions_A": [[-11.366, -3.849, 24.806], [-11.382, -1.203, 22.937], [-9.109, -2.493, 21.023], [-13.682, 0.112, 24.798], [-13.685, 2.721, 22.873], [-11.411, 1.408, 21.004], [-9.107, 0.101, 24.827], [-9.107, 2.702, 22.888], [-6.784, 1.369, 21.029], [-11.395, 4.029, 24.751], [-11.383, 6.678, 22.889], [-9.105, 5.318, 21.017], [-4.541, 0.07, 24.821], [-4.54, 2.701, 22.944], [-2.257, 1.427, 21.007], [-6.844, 4.009, 24.806], [-6.862, 6.662, 22.947], [-4.56, 5.349, 21.114], [-9.133, 7.973, 24.833], [-9.114, 10.606, 22.936], [-6.887, 9.261, 21.021], [-1.516, 7.897, 17.343], [-4.555, 5.284, 17.302], [-0.77, 3.961, 17.344], [-7.595, 2.669, 17.341], [-3.813, 1.346, 17.342], [0.001, 0.025, 17.364], [-6.833, -1.29, 17.371], [-5.302, 9.225, 17.344], [-8.337, 6.611, 17.341], [-2.271, 5.706, 15.6], [-5.324, 3.083, 15.599], [-1.524, 1.758, 15.625], [-8.349, 0.454, 15.631], [-4.557, -0.864, 15.632], [-3.025, 9.66, 15.625], [-7.595, -3.488, 15.632], [-6.07, 7.04, 15.599], [-9.118, 4.41, 15.622], [-9.099, -1.732, 13.888], [-3.034, 3.515, 13.879], [-8.357, -5.675, 13.896], [-6.08, 0.885, 13.888], [-2.279, -0.424, 13.896], [-9.866, 2.213, 13.896], [-5.323, -3.038, 13.889], [-3.788, 7.48, 13.88], [-6.845, 4.846, 13.878], [-1.519, 7.891, 10.459], [-4.556, 5.26, 10.459], [-0.759, 3.945, 10.459], [-7.593, 2.63, 10.459], [-3.796, 1.315, 10.459], [0.0, 0.0, 10.459], [-6.834, -1.315, 10.459], [-5.315, 9.206, 10.459], [-8.352, 6.576, 10.459], [-2.278, 5.699, 8.733], [-5.315, 3.069, 8.733], [-1.519, 1.754, 8.733], [-8.352, 0.438, 8.733], [-4.556, -0.877, 8.733], [-3.037, 9.644, 8.733], [-7.593, -3.507, 8.733], [-6.074, 7.014, 8.733], [-9.112, 4.384, 8.733], [-9.112, -1.754, 7.0], [-3.037, 3.507, 7.0], [-8.352, -5.699, 7.0], [-6.074, 0.877, 7.0], [-2.278, -0.438, 7.0], [-9.871, 2.192, 7.0], [-5.315, -3.069, 7.0], [-3.796, 7.452, 7.0], [-6.834, 4.822, 7.0]]}, "structure_after_dft": {"cell_A": [[-2.278, 11.836, 0.0], [-9.111, -7.891, 0.0], [0.0, 0.0, 31.833]], "symbols": ["I", "Pb", "I", "I", "Pb", "I", "I", "Pb", "I", "I", "Pb", "I", "I", "Pb", "I", "I", "Pb", "I", "I", "Pb", "I", "Te", "Te", "Te", "Te", "Te", "Te", "Te", "Te", "Te", "Hf", "Hf", "Hf", "Hf", "Hf", "Hf", "Hf", "Hf", "Hf", "Te", "Te", "Te", "Te", "Te", "Te", "Te", "Te", "Te", "Te", "Te", "Te", "Te", "Te", "Te", "Te", "Te", "Te", "Hf", "Hf", "Hf", "Hf", "Hf", "Hf", "Hf", "Hf", "Hf", "Te", "Te", "Te", "Te", "Te", "Te", "Te", "Te", "Te"], "positions_A": [[-11.368, -3.855, 24.76], [-11.38, -1.208, 22.9], [-9.1, -2.491, 20.989], [-13.684, 0.108, 24.755], [-13.682, 2.719, 22.84], [-11.411, 1.409, 20.967], [-9.117, 0.106, 24.792], [-9.109, 2.698, 22.849], [-6.791, 1.356, 20.994], [-11.393, 4.027, 24.713], [-11.381, 6.672, 22.851], [-9.114, 5.316, 20.977], [-4.532, 0.078, 24.784], [-4.542, 2.698, 22.9], [-2.254, 1.422, 20.97], [-6.844, 4.008, 24.758], [-6.86, 6.66, 22.903], [-4.559, 5.353, 21.064], [-9.131, 7.96, 24.794], [-9.113, 10.603, 22.913], [-6.893, 9.275, 20.988], [-1.515, 7.88, 17.283], [-4.556, 5.267, 17.236], [-0.77, 3.945, 17.286], [-7.595, 2.654, 17.281], [-3.816, 1.328, 17.281], [0.001, 0.009, 17.303], [-6.833, -1.306, 17.308], [-5.302, 9.207, 17.282], [-8.336, 6.597, 17.278], [-2.272, 5.701, 15.538], [-5.323, 3.074, 15.534], [-1.523, 1.755, 15.563], [-8.35, 0.447, 15.569], [-4.556, -0.872, 15.568], [-3.028, 9.653, 15.562], [-7.595, -3.496, 15.569], [-6.071, 7.03, 15.534], [-9.116, 4.401, 15.559], [-9.099, -1.743, 13.831], [-3.033, 3.503, 13.821], [-8.358, -5.686, 13.839], [-6.079, 0.872, 13.83], [-2.278, -0.437, 13.84], [-9.865, 2.202, 13.839], [-5.324, -3.051, 13.83], [-3.785, 7.468, 13.821], [-6.845, 4.833, 13.819], [-1.519, 7.891, 10.547], [-4.556, 5.26, 10.547], [-0.759, 3.945, 10.547], [-7.593, 2.63, 10.547], [-3.796, 1.315, 10.547], [0.0, 0.0, 10.547], [-6.834, -1.315, 10.547], [-5.315, 9.206, 10.547], [-8.352, 6.576, 10.547], [-2.278, 5.699, 8.822], [-5.315, 3.069, 8.822], [-1.519, 1.754, 8.822], [-8.352, 0.438, 8.822], [-4.556, -0.877, 8.822], [-3.037, 9.644, 8.822], [-7.593, -3.507, 8.822], [-6.074, 7.014, 8.822], [-9.112, 4.384, 8.822], [-9.112, -1.754, 7.094], [-3.037, 3.507, 7.094], [-8.352, -5.699, 7.094], [-6.074, 0.877, 7.094], [-2.278, -0.438, 7.094], [-9.871, 2.192, 7.094], [-5.315, -3.069, 7.094], [-3.796, 7.452, 7.094], [-6.834, 4.822, 7.094]]}}], "run_times": ["starting structure from the learned potential PET-MAD, 2 runs (33 to 75 atoms): 26 s each on 16 vCPUs (AMD EPYC).", "r²SCAN+rVV10 relaxation in our DFT code, 2 runs (33 to 75 atoms): 448 to 1,705 s each on 16 vCPUs (AMD EPYC, Intel Xeon).", "r²SCAN+rVV10 single point in our DFT code (33 atoms): 161 s on 16 vCPUs (Intel Xeon).", "r²SCAN+rVV10 single points on the whole and its two parts in our DFT code, 2 runs (33 to 75 atoms): 214 to 266 s each on 16 vCPUs (AMD EPYC, Intel Xeon).", "r²SCAN+rVV10 single point in our DFT code (75 atoms): 116 s on 60 vCPUs (AMD EPYC).", "HSE06 run on the free sheet of PbI₂ for its spin–orbit shifts, without the coupling, started from r²SCAN, in our DFT code (3 atoms): 760 s on 16 vCPUs (Intel Xeon).", "HSE06 run on the free sheet of PbI₂ for its spin–orbit shifts, with the coupling, started from r²SCAN, in our DFT code (3 atoms): 3,174 s on 16 vCPUs (Intel Xeon)."]}